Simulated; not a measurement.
{"formula": "ZnO", "crystal": "ZnO", "space_group": "P6_3mc", "property": "how much a point defect lowers the lattice thermal conductivity", "of": {"defect": "Si on Zn's site", "site": "2b (0.3333, 0.6667, -0.0003)", "charge": 2, "unpaired_electrons": 0, "guest's_distance_from_that_site_in_r²SCAN_Å": 0.01, "masses_amu": {"Si": 28.1, "Zn": 65.4}, "1e20_per_cm3_as_percent_of_the_atoms": 0.12}, "series": ["Defects on Zn's site in ZnO, at a charge of +2, as scatterers of heat", "Si on Zn's site in ZnO, at each charge, as a scatterer of heat", "Si on Zn's site in different crystals, at a charge of +2, as a scatterer of heat"], "method": {"programs": "VASP 6.6.1 for the forces, phono3py 4.13 for three-phonon scattering and the Boltzmann equation, FourPhonon 1.3 for four-phonon scattering, and our own scripts for the sum over the three lowest branches, isotope scattering (by Tamura's formula), relaxations, force constants and T-matrix", "steps": ["The defect's spin and starting structure were taken from a separate search of ours in VASP, among several structures. By that search's energies in r²SCAN, set against HSE06's band edges, this is its stable charge for Fermi levels from 0 to 2.41 eV above the valence-band top, in a gap of 2.54 eV.", "It was relaxed in r²SCAN in supercells of 72 and 192 sites, and from r²SCAN's structure in HSE06 and in PBEsol in 72, each at that method's own lattice constants, in a uniform background charge. Since one k-point can distort a defect in the small supercell, r²SCAN relaxed it there with 3 symmetric ones, and the force that one alone then leaves was taken out of the other two methods' relaxations. Its distances and stretching constants are given for the large supercell in r²SCAN, and for the small one in the other two.", "In each of those, force constants were calculated for the guest and its first neighbours, and for any far-moved or spin-bearing atoms and their neighbours, by moves of ±0.02 Å, with symmetry used for equivalent atoms. In r²SCAN's small supercell that was done for the nearest 18 atoms, out to about the second neighbours, and every method takes the outer ones' part from there. HSE06 and PBEsol take the change from the small supercell to the large one from r²SCAN. Further out, to about 9 Å, the change in the force constants comes from the defect's strain and the pure crystal's third-order constants.", "Each phonon's rate of scattering is the T-matrix's, which holds to all orders for one defect in an endless crystal (after Mingo and others, 2010). It's averaged over the defect's orientations, multiplied by the concentration, and added to the phonon's other rates. A rate that is given for a frequency is a weighted mean over the phonons within about 12% of it, each scaled to it as the fourth power (or within about 20% and as the square, for the pure crystal's). So near a sharp resonance it can be far from the rate at that very frequency. Mass and bonds interfere, so their separate parts don't add up to the whole. A resonance here is a frequency at which one scattering channel's phase shift rises through an odd multiple of π/2, where that channel scatters as strongly as it can. It may be sharp or very broad, and is counted only if the shift goes on by at least 0.1π before it falls back. The shifts are found with the crystal's spectrum smoothed over about 0.2% of its highest frequency, so a resonance that needs a sharper feature of that spectrum, such as a flat band's edge, isn't counted. In 200 tests on coarser grids of frequencies and wavevectors, 96% gave the same result within 3%. In the others the lowest resonance moved by up to 60%, or was found on only one grid.", "The pure crystal was relaxed in each method, at 0 K and with no thermal expansion. HSE06's was relaxed in r²SCAN with the hybrid's change in the forces and stress added, as found in a supercell of 72 atoms.", "Its harmonic force constants come from moving each atom by ±0.02 Å, in r²SCAN in a supercell of 192 atoms. HSE06's and PBEsol's are those, plus the method's own difference from r²SCAN in 72 atoms. Each supercell has one k-point, away from Γ, and a cutoff of 420 eV. The dipoles' long-range part has VASP's Born charges in PBEsol, and the electronic permittivity in r²SCAN from our DFT code. It's multiplied by 1.09 in HSE06 and 0.88 in PBEsol, as fitted to their distant force constants.", "Its third- and fourth-order constants were fitted to the forces in small, randomly shaken supercells, in r²SCAN and in PBEsol. HSE06 has no fit of its own. It takes r²SCAN's, with the third order multiplied by 0.94, the ratio of the two methods' cubic forces in one shaken supercell.", "The conductivity is the lattice's alone, with three-phonon, four-phonon and natural isotope scattering, and is a mean over directions unless one is named. Relaxation times were summed over a mesh of 10,625 wavevectors, except in the three lowest branches, which our own script summed over 6,000 distinct ones that crowd towards Γ. There the three- and four-phonon rates are interpolated, with the three-phonon ones near Γ calculated on meshes two and four times as fine. For longer waves than were calculated, both are taken to fall as the square of the frequency. What the full solution of the Boltzmann equation adds to the relaxation times' result was taken from a mesh of 2,025 wavevectors, and the tunnelling between branches was added."], "known_error": "This method missed our pass mark against measurements at 300 K. For 11 impurities that give few free carriers, r²SCAN's added thermal resistivity is typically off by a factor of 1.6, either way, where the mark was 1.5. The worst three are off by 2.5 to 3, and the conductivity itself typically by 22%. Of 21 pairs of their samples that differ clearly, 15 are in the right order. A twelfth impurity gave no result. No oxide is in that check. It's much worse for dopants that give free carriers. For five in Si, 3C-SiC and GaN, the measured added resistivity is typically four times r²SCAN's, and can be far more, probably because the carriers' own scattering is left out. So these values aren't those of a crystal with that many free carriers. The change in the force constants is cut off beyond the nearest atoms, in every method alike. Against r²SCAN's own forces for a frozen sound wave, on ten dopants, that put the bonds' part of the scattering off by about 10% in the middle of the acoustic band, and by a typical factor of 1.5 (2.7 at worst) at the lowest frequencies tested, either way. Against published calculations of 12 defects, r²SCAN's added resistivity is within 40% for nine. For three shallow dopants it's about two to four times smaller than theirs, which we haven't explained."}, "results": {"r²SCAN": {"mean_conductivity_at_300_K_without_free_carriers_W_per_m_K": {"pure": 45.6, "1e17 per cm³": 45.6, "1e18 per cm³": 45.3, "1e19 per cm³": 43.2, "1e20 per cm³": 31.7, "1e21 per cm³": 13.5}, "defects_per_cm3_that_lower_it_by": {"a tenth": 2.1e+19, "half": 2.9e+20}, "with_1e20_defects_per_cm3": {"fall_at_300_K_percent": 31, "added_thermal_resistivity_at_300_K_m_K_per_kW": 9.7, "conductivity_at_300_K_with_part_of_the_scattering_W_per_m_K": {"the change of mass alone": 42.0, "the change of the bonds alone": 32.4}, "other_conductivities_W_per_m_K": {"across c, at 300 K": {"pure": 44.1, "with_defects": 30.9}, "along c, at 300 K": {"pure": 48.6, "with_defects": 33.1}, "at 200 K": {"pure": 77.9, "with_defects": 46.8}, "at 400 K": {"pure": 31.5, "with_defects": 23.8}, "at 600 K": {"pure": 18.9, "with_defects": 15.7}, "with boundaries that limit free paths to 20 nm, at 300 K": {"pure": 11.0, "with_defects": 8.82}, "with boundaries that limit free paths to 100 nm, at 300 K": {"pure": 22.2, "with_defects": 15.8}, "with boundaries that limit free paths to 1000 nm, at 300 K": {"pure": 36.3, "with_defects": 24.8}}, "below_which_half_of_the_heat_is_carried_by_relaxation_times_at_300_K": {"frequency_THz": {"pure": 2.4}, "free_path_nm": {"pure": 98}}, "mean_scattering_rates_of_phonons_at_300_K_per_ns": {"1.5 THz": {"by_the_defects": 1.8, "by_their_mass_alone": 0.27, "by_their_bonds_alone": 1.7, "in_the_pure_crystal": 14}, "2 THz": {"by_the_defects": 5.9, "by_their_mass_alone": 0.84, "by_their_bonds_alone": 5.7, "in_the_pure_crystal": 22}, "3 THz": {"by_the_defects": 65, "by_their_mass_alone": 8.0, "by_their_bonds_alone": 64, "in_the_pure_crystal": 72}, "4 THz": {"by_the_defects": 82, "by_their_mass_alone": 21, "by_their_bonds_alone": 74, "in_the_pure_crystal": 120}}}, "lowest_resonance": "none up to 5.8 THz, below which over 90% of the pure crystal's heat is carried", "the_guest's_neighbours": [{"to": "4 O", "distance_Å": 1.66, "stretching_constant_eV_per_Å2": 18.6}], "Zn's_neighbours_in_the_pure_crystal": [{"to": "3 O", "distance_Å": 1.97, "stretching_constant_eV_per_Å2": 6.0}, {"to": "1 O", "distance_Å": 1.98, "stretching_constant_eV_per_Å2": 5.6}], "principal_stiffnesses_against_moving_that_atom_alone_eV_per_Å2": {"Si": [38.1, 39.4, 39.4], "Zn in the pure crystal": [10.8, 11.5, 11.5]}}, "HSE06": {"mean_conductivity_at_300_K_without_free_carriers_W_per_m_K": {"pure": 51.5, "1e17 per cm³": 51.5, "1e18 per cm³": 51.2, "1e19 per cm³": 48.7, "1e20 per cm³": 35.5, "1e21 per cm³": 16.0}, "defects_per_cm3_that_lower_it_by": {"a tenth": 1.9e+19, "half": 2.9e+20}, "with_1e20_defects_per_cm3": {"fall_at_300_K_percent": 31, "added_thermal_resistivity_at_300_K_m_K_per_kW": 8.7, "conductivity_at_300_K_with_part_of_the_scattering_W_per_m_K": {"the change of mass alone": 47.7, "the change of the bonds alone": 36.1}, "other_conductivities_W_per_m_K": {"across c, at 300 K": {"pure": 50.4, "with_defects": 35.2}, "along c, at 300 K": {"pure": 53.7, "with_defects": 36.2}, "at 200 K": {"pure": 88.8, "with_defects": 53.4}, "at 400 K": {"pure": 35.4, "with_defects": 26.5}, "at 600 K": {"pure": 21.1, "with_defects": 17.4}, "with boundaries that limit free paths to 20 nm, at 300 K": {"pure": 11.0, "with_defects": 8.63}, "with boundaries that limit free paths to 100 nm, at 300 K": {"pure": 22.6, "with_defects": 15.7}, "with boundaries that limit free paths to 1000 nm, at 300 K": {"pure": 39.1, "with_defects": 26.2}}, "below_which_half_of_the_heat_is_carried_by_relaxation_times_at_300_K": {"frequency_THz": {"pure": 2.3}, "free_path_nm": {"pure": 140}}, "mean_scattering_rates_of_phonons_at_300_K_per_ns": {"1.5 THz": {"by_the_defects": 1.4, "by_their_mass_alone": 0.24, "by_their_bonds_alone": 1.3, "in_the_pure_crystal": 11}, "2 THz": {"by_the_defects": 5.0, "by_their_mass_alone": 0.73, "by_their_bonds_alone": 4.7, "in_the_pure_crystal": 18}, "3 THz": {"by_the_defects": 73, "by_their_mass_alone": 5.7, "by_their_bonds_alone": 72, "in_the_pure_crystal": 66}, "4 THz": {"by_the_defects": 93, "by_their_mass_alone": 19, "by_their_bonds_alone": 87, "in_the_pure_crystal": 130}}}, "lowest_resonance": {"frequency_THz": 2.8}, "the_guest's_neighbours": [{"to": "4 O", "distance_Å": 1.67, "stretching_constant_eV_per_Å2": 18.3}], "Zn's_neighbours_in_the_pure_crystal": [{"to": "3 O", "distance_Å": 1.98, "stretching_constant_eV_per_Å2": 5.6}, {"to": "1 O", "distance_Å": 1.99, "stretching_constant_eV_per_Å2": 5.2}], "principal_stiffnesses_against_moving_that_atom_alone_eV_per_Å2": {"Si": [38.9, 40.2, 40.2], "Zn in the pure crystal": [10.6, 11.4, 11.4]}}, "PBEsol": {"mean_conductivity_at_300_K_without_free_carriers_W_per_m_K": {"pure": 44.0, "1e17 per cm³": 43.9, "1e18 per cm³": 43.7, "1e19 per cm³": 41.8, "1e20 per cm³": 31.1, "1e21 per cm³": 13.6}, "defects_per_cm3_that_lower_it_by": {"a tenth": 2.2e+19, "half": 3.1e+20}, "with_1e20_defects_per_cm3": {"fall_at_300_K_percent": 29, "added_thermal_resistivity_at_300_K_m_K_per_kW": 9.4, "conductivity_at_300_K_with_part_of_the_scattering_W_per_m_K": {"the change of mass alone": 40.6, "the change of the bonds alone": 31.9}, "other_conductivities_W_per_m_K": {"across c, at 300 K": {"pure": 42.8, "with_defects": 30.5}, "along c, at 300 K": {"pure": 46.3, "with_defects": 32.3}, "at 200 K": {"pure": 75.2, "with_defects": 46.5}, "at 400 K": {"pure": 30.4, "with_defects": 23.3}, "at 600 K": {"pure": 17.9, "with_defects": 15.1}, "with boundaries that limit free paths to 20 nm, at 300 K": {"pure": 10.4, "with_defects": 8.33}, "with boundaries that limit free paths to 100 nm, at 300 K": {"pure": 20.8, "with_defects": 15.1}, "with boundaries that limit free paths to 1000 nm, at 300 K": {"pure": 34.5, "with_defects": 24.0}}, "below_which_half_of_the_heat_is_carried_by_relaxation_times_at_300_K": {"frequency_THz": {"pure": 2.2}, "free_path_nm": {"pure": 110}}, "mean_scattering_rates_of_phonons_at_300_K_per_ns": {"1.5 THz": {"by_the_defects": 1.8, "by_their_mass_alone": 0.28, "by_their_bonds_alone": 1.7, "in_the_pure_crystal": 13}, "2 THz": {"by_the_defects": 6.2, "by_their_mass_alone": 0.9, "by_their_bonds_alone": 6.0, "in_the_pure_crystal": 22}, "3 THz": {"by_the_defects": 63, "by_their_mass_alone": 8.9, "by_their_bonds_alone": 61, "in_the_pure_crystal": 77}, "4 THz": {"by_the_defects": 78, "by_their_mass_alone": 24, "by_their_bonds_alone": 68, "in_the_pure_crystal": 120}}}, "lowest_resonance": "none up to 5.6 THz, below which over 90% of the pure crystal's heat is carried", "the_guest's_neighbours": [{"to": "4 O", "distance_Å": 1.68, "stretching_constant_eV_per_Å2": 17.2}], "Zn's_neighbours_in_the_pure_crystal": [{"to": "4 O", "distance_Å": 1.97, "stretching_constant_eV_per_Å2": 5.6}], "principal_stiffnesses_against_moving_that_atom_alone_eV_per_Å2": {"Si": [35.7, 36.8, 36.8], "Zn in the pure crystal": [10.4, 10.9, 10.9]}}}, "agreement": "At 300 K, 1e20 of these defects per cm³ lower the mean conductivity by 31% in r²SCAN, 31% in HSE06 and 29% in PBEsol. So the methods agree closely on the added resistivity, whose largest value is 1.10 times the smallest. Beside that of the Zn that it replaces, the guest's mean stiffness is 246% higher in r²SCAN, 256% higher in HSE06 and 240% higher in PBEsol. In every method the change of the bonds alone scatters more than that of mass. The lowest resonance is at 2.8 THz in HSE06, but r²SCAN and PBEsol have none in the range that was searched.", "structure": {"host": {"cell_in_Å": {"r²SCAN": {"a": 3.241, "c": 5.22}, "HSE06": {"a": 3.255, "c": 5.244}, "PBEsol": {"a": 3.236, "c": 5.225}}, "sites_in_r²SCAN": [["Zn", "2b", 0.3333, 0.6667, -0.0003], ["O", "2b", 0.3333, 0.6667, 0.3793]], "starting_structure": "a measured one from the Crystallography Open Database"}, "the_guest's_place_in_r²SCAN_as_fractions_of_the_cell": [0.333, 0.667, 0.002], "nearby_atoms_in_r²SCAN_in_Å_from_the_guest_with_x_along_a_and_y_in_the_plane_of_a_and_b": [["Si", 0.0, 0.0, 0.0], ["O", 1.36, -0.79, -0.54], ["O", 0.0, 1.57, -0.54], ["O", -1.36, -0.79, -0.54], ["O", 0.0, 0.0, 1.67], ["Zn", 1.66, -0.96, 2.62], ["Zn", 0.0, 1.92, 2.62], ["Zn", -1.66, -0.96, 2.61], ["O", 0.0, 0.0, -3.25], ["Zn", 1.61, -0.93, -2.68], ["Zn", -1.66, 2.82, 0.0], ["Zn", 0.0, 1.86, -2.68], ["Zn", 1.61, -2.85, 0.0], ["Zn", 3.27, 0.03, 0.0], ["Zn", 1.67, 2.82, 0.0], ["Zn", -3.27, 0.03, 0.0], ["Zn", -1.61, -0.93, -2.68], ["Zn", -1.6, -2.85, 0.0]]}, "notes": {"on all the methods": ["These values are for this defect alone, spread at random, with no clusters or precipitates. The higher concentrations may be far more than the crystal can dissolve.", "A charged defect comes with free carriers or with other defects that balance its charge, and their own scattering is left out, as is any heat that carriers conduct. For a shallow dopant, the free carriers can scatter more than the dopant does.", "The charge's pull on the ions is included only within the supercell. In 16 tests in r²SCAN, carrying it on to 11 Å by Coulomb's law typically raised the added resistivity by about 10% (from −4 to +21%), so it's probably a little low here, unless other charges screen that pull. The rates at the lowest frequencies typically rose by half, and at most nearly threefold, while some others fell. In 56 more tests it moved the lowest resonance by over 10% in about a tenth, and at most by a factor of two.", "Spin–orbit coupling is left out.", "In r²SCAN, the added resistivity at 1e20 per cm³ changes by 3.8% without the finest mesh of wavevectors, by relaxation times, and by 0.82% if the second neighbours' own force constants come from the strain alone.", "The pure crystal's own force constants and scattering rates were calculated once beforehand, in 715 core-hours, which the runs below leave out.", "VASP prints its BRMIX warning once in a charged cell's first, rough run, since that starts from neutral atoms' density. That one is harmless."]}, "run_times": ["r²SCAN relaxation in VASP, 3 runs (72 to 192 atoms): 1,061 to 3,548 s each on 32 vCPUs (AMD EPYC, Intel Xeon).", "r²SCAN relaxation in VASP (72 atoms): 372 s on 16 vCPUs (AMD EPYC).", "r²SCAN force constants in VASP, 2 runs (72 atoms): 3,076 to 4,132 s each on 16 vCPUs (AMD EPYC).", "the change in the force constants, and the supercell's stability, 8 runs: 1 to 2 s each on 4 vCPUs (AMD EPYC, Intel Xeon).", "r²SCAN force constants in VASP, 3 runs (192 atoms): 2,579 to 4,888 s each on 32 vCPUs (AMD EPYC, Intel Xeon).", "the T-matrix, and the Boltzmann equation in phono3py, 3 runs: 232 to 294 s each on 16 vCPUs (AMD EPYC).", "the scattering's phase shifts, for any resonances, 3 runs: 65 to 82 s each on 16 vCPUs (AMD EPYC, Intel Xeon).", "HSE06 relaxation in VASP (72 atoms): 716 s on 32 vCPUs (AMD EPYC).", "HSE06 force constants in VASP, 3 runs (72 atoms): 1,530 to 1,713 s each on 32 vCPUs (AMD EPYC, Intel Xeon).", "PBEsol relaxation in VASP (72 atoms): 272 s on 16 vCPUs (AMD EPYC).", "PBEsol force constants in VASP (72 atoms): 626 s on 16 vCPUs (Intel Xeon)."]}